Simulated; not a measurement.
{"material": "ScNi₂ on GaN(000-1)", "family": "contacts to nitride semiconductors", "design": {"semiconductor": "GaN", "face": "(000-1)", "contact": "ScNi2"}, "name": "ScNi₂ on GaN(000-1)", "semiconductor": "GaN", "semiconductor_face": "(000-1)", "contact": "ScNi2", "contact_structure": "relaxed from COD 1522484", "contact_space_group": "Fd-3m", "spin": "none, so any magnetic order is left out", "terminating_element": null, "segregated_element": null, "method": "Periodic cells of alternating semiconductor and contact, each with two interfaces and its own orientation of the contact, which takes the strain. The learned potential PET-MAD chose each cell's endings and arrangement. Our DFT code then relaxed all but the semiconductor's middle in r²SCAN (PAW, 480 eV). A barrier joins r²SCAN's Fermi level to the bulk's HSE06 band edges through the electrostatic potential in that middle, with spin–orbit coupling in the valence edge. It is the named face's, and the interface energy is the mean of that face's and the opposite one's. The interface energy is against the bulk semiconductor and the strained contact, whose strain energy is the learned potential's, at the chemical potentials given, which are in the middle of any range that is left free, and against the pure element for any added atoms. That with no reservoir has each cell at the potentials that favour it least, of those that the two crystals allow. A relaxation has settled once its forces are under 0.12 eV/Å and the next step promises under 0.03 eV, or once they are under 0.35 eV/Å and two steps have gained under 0.03 eV.", "check_against_measurements": {"summary": "This method failed its comparison with measurements on such contacts. Against published electron barriers of 13 contacts on GaN and AlN, it was 1.16 eV off (root mean square), though studies of n-type and p-type layers differ by more than that among themselves. Within one study, the difference between two contacts was 1.00 eV off, which is worse than the 0.42 eV of predicting none. AlGaN₂, BN, most compounds and interface energies are unchecked. That comparison came before the search was made to favour stoichiometric faces, and a rerun of most of its cases was still worse than predicting none. The calculated gaps of GaN and AlN are 3.15 and 5.61 eV, against a measured 3.43 (Liu et al., MRS Proceedings) and 6.02 (Physical Review B 82, 075208, 2010). So these values are this method's, and aren't known to be a real contact's.", "properties": {}}, "notes": ["with one cell, the barrier is that of the arrangement found, and another search could give a different one", "on this polar face the barrier is rough, as the potential's slope in the semiconductor's middle is followed in a straight line to the face", "every interface is clean and at 0 K; the search lets the outer 3 to 4 Å of each crystal mix, which for a reactive metal can take up most or all of the contact, as that may be only 11 Å thick", "the search is short and can miss the lowest arrangement, and the barriers have no image lowering or band bending", "the k-mesh is shifted to leave out the zone's centre, so states at a band's very edge aren't sampled; a negative barrier means that the Fermi level lies in the band, and its size is rough", "VASP supplied the band edges' small steps from the k-mesh to the true extrema, and the spin–orbit shift", "in choosing the cells, any more or less N than a stoichiometric face has was priced at whichever end of the semiconductor's range of chemical potentials favours it least", "the search could add or remove outer atoms, so the element that meets the contact needn't be the one that usually ends this face"], "caution": "Some of these results are doubtful; see the notes after them.", "electron_barrier_eV": 1.13, "hole_barrier_eV": 2.03, "hse06_band_gap_eV": 3.15, "interface_energy_J_per_m2": 0.42, "interface_energy_with_no_reservoir_J_per_m2": 1.33, "values_are": "means over the cells", "cells_without_a_result": 0, "barrier_standard_error_eV": 0.27, "barrier_standard_error_is": "from the 0.27 eV by which such a contact's cells usually scatter", "chemical_potentials_against_the_elements_eV": {"Ga": -0.65, "N": -0.65, "Sc": -0.75, "Ni": -0.38}, "cells": [{"contact_face": "(111)", "contact_strains_percent": [0.6, 0.6], "area_angstrom2": 61.6, "formula": "Ga55N60Ni38Sc24", "electron_barrier_eV": 1.13, "hole_barrier_eV": 2.03, "interface_energy_J_per_m2": 0.42, "rough_electron_barrier_at_the_opposite_face_eV": 1.07, "k_mesh": [4, 4, 1], "largest_force_eV_per_angstrom": 0.056, "relaxation_settled": true, "thickest_mixed_layer_angstrom": 0.9, "contact_atoms": 62, "contact_atoms_over_3.6_angstrom_from_the_semiconductors": 41, "structure_from_the_learned_potential": {"lattice_angstrom": [[6.377, 5.523, 0.0], [-7.971, 2.761, 0.0], [1.41, 1.323, 35.716]], "species": ["Ni", "Ni", "Ni", "Ni", "Ni", "Ni", "Ni", "Ni", "Ni", "Sc", "Sc", "Sc", "Ni", "Ni", "Sc", "Sc", "N", "N", "N", "N", "Sc", "Sc", "Ga", "Ga", "N", "Ga", "N", "N", "N", "N", "N", "N", "Ga", "Ga", "Ga", "Ga", "Ga", "Ga", "Ga", "Ga", "Ga", "Ga", "Ga", "N", "N", "N", "N", "N", "N", "N", "Ga", "Ga", "Ga", "Ga", "Ga", "Ga", "Ga", "N", "N", "N", "N", "N", "N", "N", "Ga", "Ga", "Ga", "Ga", "Ga", "Ga", "Ga", "N", "N", "N", "N", "N", "N", "N", "Ga", "Ga", "Ga", "Ga", "Ga", "Ga", "Ga", "N", "N", "N", "N", "N", "N", "N", "Ga", "Ga", "Ga", "Ga", "Ga", "Ga", "Ga", "N", "N", "N", "N", "N", "N", "N", "Ga", "Ga", "Ga", "Ga", "Ga", "Ga", "Ga", "N", "N", "N", "N", "N", "N", "N", "Ga", "Ga", "Ga", "Ga", "Ga", "Ga", "Sc", "N", "N", "N", "N", "N", "N", "N", "Sc", "Ni", "Ni", "Ni", "Sc", "Sc", "Sc", "Ni", "Ni", "Ni", "Ni", "Ni", "Ni", "Ni", "Ni", "Ni", "Sc", "Sc", "Sc", "Ni", "Ni", "Ni", "Sc", "Sc", "Sc", "Ni", "Ni", "Ni", "Ni", "Ni", "Ni", "Ni", "Ni", "Ni", "Sc", "Sc", "Sc", "Ni", "Ni", "Ni", "Sc", "Sc", "Sc"], "cartesian_positions_angstrom": [[2.668, 3.794, -13.368], [-3.857, 4.649, -13.513], [1.762, 1.353, -13.322], [-0.601, 0.886, -13.333], [1.086, 5.626, -13.357], [3.396, 6.023, -13.336], [-1.409, 5.144, -13.419], [-0.575, 7.372, -13.228], [-2.284, 2.762, -13.456], [5.201, 4.071, -11.511], [-4.729, 2.468, -11.669], [2.082, 2.607, -11.123], [-2.6, 4.213, -11.716], [0.631, 0.444, -11.202], [-0.09, 5.543, -10.951], [-1.056, 2.43, -10.898], [3.618, 3.433, -10.008], [-1.322, 0.388, -10.42], [0.586, 3.749, -10.353], [1.538, 6.673, -10.112], [3.0, 5.396, -10.654], [-3.144, 4.554, -9.52], [0.172, 3.685, -8.428], [-1.425, 0.779, -8.482], [-1.595, 2.798, -8.821], [1.642, 6.489, -8.174], [3.309, 5.534, -7.629], [1.628, 2.722, -7.548], [-4.674, 2.76, -7.482], [0.093, 5.456, -7.549], [-3.065, 5.37, -7.471], [6.478, 5.506, -7.581], [-1.463, 6.412, -8.292], [-6.259, 3.653, -8.382], [-2.736, 3.228, -7.319], [3.277, 3.624, -8.067], [-4.83, 2.766, -5.485], [-3.168, 5.533, -5.487], [-1.6, 2.749, -5.388], [0.02, 5.49, -5.569], [0.015, -0.008, -5.591], [1.59, 2.749, -5.566], [3.221, 5.544, -5.579], [-6.406, 3.688, -4.892], [3.185, 3.698, -4.936], [-3.269, 3.721, -4.789], [-1.558, 6.441, -4.908], [-1.57, 0.882, -4.872], [0.018, 3.673, -4.874], [1.61, 6.428, -4.918], [-6.377, 3.682, -2.917], [3.188, 3.682, -2.917], [-3.188, 3.682, -2.917], [-1.594, 6.443, -2.917], [-1.594, 0.92, -2.917], [0.0, 3.682, -2.917], [1.594, 6.443, -2.917], [-4.783, 2.761, -2.277], [-3.188, 5.522, -2.277], [-1.594, 2.761, -2.277], [0.0, 5.522, -2.277], [0.0, 0.0, -2.277], [1.594, 2.761, -2.277], [3.188, 5.522, -2.277], [-4.783, 2.761, -0.32], [-3.188, 5.522, -0.32], [-1.594, 2.761, -0.32], [0.0, 5.522, -0.32], [0.0, 0.0, -0.32], [1.594, 2.761, -0.32], [3.188, 5.522, -0.32], [-6.377, 3.682, 0.32], [3.188, 3.682, 0.32], [-3.188, 3.682, 0.32], [-1.594, 6.443, 0.32], [-1.594, 0.92, 0.32], [0.0, 3.682, 0.32], [1.594, 6.443, 0.32], [-6.377, 3.682, 2.277], [3.188, 3.682, 2.277], [-3.188, 3.682, 2.277], [-1.594, 6.443, 2.277], [-1.594, 0.92, 2.277], [0.0, 3.682, 2.277], [1.594, 6.443, 2.277], [-4.783, 2.761, 2.917], [-3.188, 5.522, 2.917], [-1.594, 2.761, 2.917], [0.0, 5.522, 2.917], [0.0, 0.0, 2.917], [1.594, 2.761, 2.917], [3.188, 5.522, 2.917], [-4.784, 2.764, 4.87], [-3.186, 5.527, 4.87], [-1.592, 2.762, 4.87], [0.001, 5.523, 4.864], [0.001, 0.003, 4.866], [1.597, 2.766, 4.864], [3.187, 5.526, 4.864], [-6.38, 3.689, 5.507], [3.187, 3.688, 5.511], [-3.188, 3.684, 5.504], [-1.588, 6.446, 5.507], [-1.597, 0.917, 5.507], [0.005, 3.683, 5.511], [1.592, 6.442, 5.511], [3.187, 3.702, 7.459], [0.015, 3.679, 7.458], [1.582, 6.437, 7.459], [-1.58, 6.465, 7.454], [-6.399, 3.689, 7.454], [-1.585, 0.903, 7.454], [-3.188, 3.685, 7.451], [-1.582, 2.749, 8.061], [-3.182, 5.545, 8.062], [-4.803, 2.761, 8.062], [1.611, 2.763, 8.124], [-7.971, 2.765, 8.134], [3.182, 5.542, 8.126], [-0.01, 5.512, 8.124], [-1.589, 2.764, 9.986], [-3.187, 5.532, 9.987], [-4.787, 2.762, 9.988], [1.672, 2.788, 10.082], [3.134, 5.582, 10.085], [-0.018, 5.45, 10.082], [-7.97, 2.765, 10.282], [-3.189, 3.686, 10.487], [3.24, 3.742, 10.709], [0.024, 3.613, 10.706], [1.52, 6.462, 10.709], [-6.237, 3.747, 10.857], [-1.715, 1.018, 10.861], [-1.61, 6.295, 10.856], [-3.196, 3.669, 12.522], [-5.792, 4.153, 12.625], [-1.481, 5.673, 12.612], [-2.308, 1.191, 12.624], [3.781, 3.912, 12.722], [-0.094, 3.032, 12.712], [1.081, 6.832, 12.721], [0.234, 5.053, 14.433], [2.657, 5.529, 14.446], [1.86, 3.192, 14.448], [-6.919, 3.667, 14.62], [5.041, 5.968, 14.619], [-1.341, 6.89, 14.605], [-2.09, 4.588, 14.65], [-4.546, 4.171, 14.662], [-2.96, 2.252, 14.66], [1.05, 7.369, 15.87], [-3.717, 6.425, 15.871], [-0.551, 2.739, 15.866], [1.568, 4.603, 16.412], [-3.185, 3.676, 16.57], [-1.599, 8.25, 16.539], [-5.871, 4.593, 16.979], [3.711, 6.415, 16.966], [-1.062, 5.522, 16.964], [1.324, 5.971, 18.43], [-3.468, 5.061, 18.483], [-0.275, 1.362, 18.453], [2.899, 4.136, 18.382], [-1.858, 3.203, 18.493], [-0.266, 7.811, 18.49], [0.525, 3.668, 18.405], [-4.262, 2.75, 18.472], [-2.677, 7.346, 18.491], [-5.883, 4.657, 19.963], [3.68, 6.384, 19.928], [-1.001, 5.484, 19.917], [1.099, 7.37, 20.429], [-3.861, 6.454, 20.398], [-0.477, 2.713, 20.403], [1.6, 4.588, 21.372], [-3.2, 3.658, 20.924], [-1.576, 8.266, 20.985]]}, "structure_relaxed_in_r2scan": {"lattice_angstrom": [[6.377, 5.523, 0.0], [-7.971, 2.761, 0.0], [1.434, 1.337, 35.687]], "species": ["Ni", "Ni", "Ni", "Ni", "Ni", "Ni", "Ni", "Ni", "Ni", "Sc", "Sc", "Sc", "Ni", "Ni", "Sc", "Sc", "N", "N", "N", "N", "Sc", "Sc", "Ga", "Ga", "N", "Ga", "N", "N", "N", "N", "N", "N", "Ga", "Ga", "Ga", "Ga", "Ga", "Ga", "Ga", "Ga", "Ga", "Ga", "Ga", "N", "N", "N", "N", "N", "N", "N", "Ga", "Ga", "Ga", "Ga", "Ga", "Ga", "Ga", "N", "N", "N", "N", "N", "N", "N", "Ga", "Ga", "Ga", "Ga", "Ga", "Ga", "Ga", "N", "N", "N", "N", "N", "N", "N", "Ga", "Ga", "Ga", "Ga", "Ga", "Ga", "Ga", "N", "N", "N", "N", "N", "N", "N", "Ga", "Ga", "Ga", "Ga", "Ga", "Ga", "Ga", "N", "N", "N", "N", "N", "N", "N", "Ga", "Ga", "Ga", "Ga", "Ga", "Ga", "Ga", "N", "N", "N", "N", "N", "N", "N", "Ga", "Ga", "Ga", "Ga", "Ga", "Ga", "Sc", "N", "N", "N", "N", "N", "N", "N", "Sc", "Ni", "Ni", "Ni", "Sc", "Sc", "Sc", "Ni", "Ni", "Ni", "Ni", "Ni", "Ni", "Ni", "Ni", "Ni", "Sc", "Sc", "Sc", "Ni", "Ni", "Ni", "Sc", "Sc", "Sc", "Ni", "Ni", "Ni", "Ni", "Ni", "Ni", "Ni", "Ni", "Ni", "Sc", "Sc", "Sc", "Ni", "Ni", "Ni", "Sc", "Sc", "Sc"], "cartesian_positions_angstrom": [[2.641, 3.783, -13.374], [-3.882, 4.618, -13.512], [1.73, 1.339, -13.328], [-0.619, 0.863, -13.304], [1.058, 5.605, -13.346], [3.365, 6.0, -13.33], [-1.427, 5.128, -13.37], [-0.604, 7.372, -13.205], [-2.304, 2.745, -13.429], [5.212, 4.1, -11.477], [-4.76, 2.462, -11.653], [2.084, 2.615, -11.111], [-2.658, 4.187, -11.715], [0.657, 0.429, -11.103], [-0.077, 5.548, -10.915], [-1.066, 2.448, -10.896], [3.632, 3.447, -10.01], [-1.312, 0.401, -10.384], [0.592, 3.755, -10.329], [1.545, 6.674, -10.094], [3.022, 5.421, -10.63], [-3.156, 4.539, -9.494], [0.158, 3.695, -8.407], [-1.435, 0.803, -8.455], [-1.616, 2.822, -8.839], [1.632, 6.498, -8.16], [3.297, 5.534, -7.621], [1.62, 2.73, -7.541], [-4.664, 2.777, -7.48], [0.085, 5.471, -7.542], [-3.074, 5.368, -7.461], [6.475, 5.515, -7.577], [-1.482, 6.424, -8.302], [-6.265, 3.664, -8.414], [-2.737, 3.227, -7.315], [3.268, 3.626, -8.065], [-4.823, 2.77, -5.492], [-3.164, 5.53, -5.487], [-1.591, 2.742, -5.395], [0.016, 5.492, -5.567], [0.02, -0.006, -5.594], [1.591, 2.748, -5.568], [3.22, 5.545, -5.575], [-6.4, 3.688, -4.886], [3.188, 3.7, -4.926], [-3.259, 3.72, -4.784], [-1.56, 6.444, -4.901], [-1.568, 0.878, -4.865], [0.021, 3.675, -4.866], [1.608, 6.434, -4.91], [-6.377, 3.682, -2.917], [3.188, 3.682, -2.917], [-3.188, 3.682, -2.917], [-1.594, 6.443, -2.917], [-1.594, 0.92, -2.917], [0.0, 3.682, -2.917], [1.594, 6.443, -2.917], [-4.783, 2.761, -2.277], [-3.188, 5.522, -2.277], [-1.594, 2.761, -2.277], [0.0, 5.522, -2.277], [0.0, 0.0, -2.277], [1.594, 2.761, -2.277], [3.188, 5.522, -2.277], [-4.783, 2.761, -0.32], [-3.188, 5.522, -0.32], [-1.594, 2.761, -0.32], [0.0, 5.522, -0.32], [0.0, 0.0, -0.32], [1.594, 2.761, -0.32], [3.188, 5.522, -0.32], [-6.377, 3.682, 0.32], [3.188, 3.682, 0.32], [-3.188, 3.682, 0.32], [-1.594, 6.443, 0.32], [-1.594, 0.92, 0.32], [0.0, 3.682, 0.32], [1.594, 6.443, 0.32], [-6.377, 3.682, 2.277], [3.188, 3.682, 2.277], [-3.188, 3.682, 2.277], [-1.594, 6.443, 2.277], [-1.594, 0.92, 2.277], [0.0, 3.682, 2.277], [1.594, 6.443, 2.277], [-4.783, 2.761, 2.917], [-3.188, 5.522, 2.917], [-1.594, 2.761, 2.917], [0.0, 5.522, 2.917], [0.0, 0.0, 2.917], [1.594, 2.761, 2.917], [3.188, 5.522, 2.917], [-4.786, 2.763, 4.873], [-3.187, 5.526, 4.873], [-1.594, 2.76, 4.873], [-0.001, 5.521, 4.867], [-0.001, 0.001, 4.868], [1.596, 2.764, 4.867], [3.186, 5.525, 4.867], [-6.382, 3.688, 5.508], [3.186, 3.688, 5.508], [-3.189, 3.683, 5.502], [-1.589, 6.446, 5.508], [-1.597, 0.916, 5.508], [0.004, 3.682, 5.508], [1.59, 6.44, 5.508], [3.185, 3.7, 7.46], [0.014, 3.678, 7.46], [1.58, 6.435, 7.46], [-1.583, 6.461, 7.462], [-6.398, 3.687, 7.462], [-1.589, 0.903, 7.462], [-3.19, 3.684, 7.454], [-1.583, 2.752, 8.059], [-3.187, 5.541, 8.059], [-4.8, 2.758, 8.059], [1.611, 2.764, 8.123], [-7.973, 2.763, 8.142], [3.177, 5.54, 8.124], [-0.01, 5.509, 8.124], [-1.583, 2.768, 9.993], [-3.2, 5.533, 9.993], [-4.788, 2.751, 9.994], [1.671, 2.789, 10.092], [3.126, 5.58, 10.094], [-0.019, 5.447, 10.093], [-7.974, 2.764, 10.286], [-3.19, 3.683, 10.492], [3.239, 3.748, 10.721], [0.027, 3.609, 10.718], [1.512, 6.459, 10.721], [-6.234, 3.748, 10.828], [-1.724, 1.019, 10.831], [-1.616, 6.288, 10.828], [-3.19, 3.675, 12.526], [-5.794, 4.125, 12.601], [-1.497, 5.697, 12.593], [-2.271, 1.202, 12.604], [3.797, 3.94, 12.736], [-0.066, 3.037, 12.735], [1.069, 6.831, 12.742], [0.234, 5.048, 14.44], [2.652, 5.536, 14.442], [1.881, 3.197, 14.449], [-6.91, 3.671, 14.609], [5.043, 5.979, 14.61], [-1.344, 6.883, 14.598], [-2.087, 4.602, 14.656], [-4.564, 4.153, 14.664], [-2.943, 2.244, 14.656], [1.054, 7.346, 15.904], [-3.732, 6.429, 15.892], [-0.534, 2.752, 15.891], [1.576, 4.606, 16.408], [-3.189, 3.667, 16.551], [-1.591, 8.255, 16.511], [-5.862, 4.581, 16.992], [3.726, 6.43, 16.972], [-1.078, 5.526, 16.987], [1.324, 5.958, 18.445], [-3.469, 5.051, 18.467], [-0.274, 1.365, 18.443], [2.903, 4.127, 18.375], [-1.862, 3.197, 18.49], [-0.273, 7.813, 18.491], [0.522, 3.669, 18.398], [-4.265, 2.742, 18.471], [-2.666, 7.341, 18.474], [-5.887, 4.654, 19.941], [3.682, 6.376, 19.897], [-1.0, 5.478, 19.906], [1.078, 7.376, 20.44], [-3.849, 6.454, 20.385], [-0.483, 2.704, 20.414], [1.6, 4.593, 21.324], [-3.204, 3.654, 20.9], [-1.582, 8.261, 20.98]]}}], "notes_on_the_results": {"notes": ["in cell 1 one or more of the contact's atoms have at least four N neighbours, as in their nitride, which the mixed layer's thickness can miss; the barrier is that of this reacted interface", "in cell 1 the two interfaces together hold much more N than the semiconductor's formula gives, as the search could add and remove atoms; a real contact with less N to draw on could have another barrier", "the search could add or remove atoms at the chemical potentials given, as if from a reservoir, and the interface energy includes what that gained; had the two crystals been their only source, with pure elements left over, the same cells would give 1.33 J/m², or less if those elements reacted in turn"]}, "run_times": ["structure search with the learned potential PET-MAD (177 atoms): 1,304 s on 16 vCPUs (AMD EPYC).", "r²SCAN relaxation in our DFT code (177 atoms): 310 s on 16 vCPUs (Intel Xeon).", "r²SCAN single point in our DFT code (177 atoms): 1,451 s on 16 vCPUs (Intel Xeon)."]}